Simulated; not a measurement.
{"formula": "BaSi2P2", "space_group": "P4_2mc", "property": "point defect", "of": {"defect": "As on P's site"}, "method": {"name": "HSE06 supercell at one k-point, with the atoms held where r²SCAN left them after a search in PBEsol, and corrected for its size", "program": "VASP 6.6.1, with our DFT code for the band gap and the permittivities, and pydefect 0.10.1 for the correction"}, "notes": ["Charges from +2 to −2 were calculated, in a supercell of 60 atoms whose images lie 10.6 Å apart. There, at one mean-value k-point, away from Γ, VASP relaxed 15 defect structures with PBEsol, and then, with r²SCAN, the best at each charge that the defect held. A relaxation stops, often at its first step in the second functional, once it is predicted to gain under 4 meV more in the first or 8 meV in the second, and that gain is counted. One that runs out of steps may have up to 50 meV left. The size correction (after Kumagai and Oba) uses a static permittivity of 14.7 to 16.7 by axis.", "VASP then ran HSE06 on one of the defect's structures and on the perfect cell, with the atoms held. Those are the states that were stable in r²SCAN or might become so, and the hybrid hasn't tested any other charge. The valence-band top is the perfect cell's highest level, moved by r²SCAN's step from its k-point to the true top, and the gap of 1.3 eV is HSE06's by our DFT code.", "An electron that might trap itself beside it wasn't sought. Only the nearest neighbours are listed, so longer bonds may be left out."], "structure": {"cell": {"a": 7.509, "c": 8.347}, "sites": [["Ba", "2a", 0, 0, 0], ["Ba", "2c", 0, 0.5, 0.0302], ["Si", "4e", 0.1671, 0.5, 0.6136], ["Si", "4e", 0.3347, 0.5, 0.3704], ["P", "8f", 0.2382, 0.257, 0.7578]], "relaxed_in": "r²SCAN", "starting_structure": "a guess, made by putting other elements into another crystal's structure, and relaxing or resizing it with learned potentials"}, "values": {"host_band_gap_eV": 1.34, "stable_charges": [0], "transition_levels": []}, "ground_state": {"method": "r²SCAN", "program": "our DFT code", "energy_above_hull_meV_per_atom": 0, "magnetic_order": "none"}, "notes_on_the_results": {"notes": ["The defect is neutral at every Fermi level, with no level found in the gap. No positive state was found to be stable in the gap. No negative state was found to be stable in the gap.", "Counting from the valence-band top, the study from r²SCAN's energies, in the same gap, has no level in the gap.", "At a charge of 0, it has 2 Si at 2.35 Å, where P had 2 Si at 2.25 Å.", "The remaining notes are on the crystal's structure and ground state.", "At its size, the gap in r²SCAN is typically 20 to 40% too narrow, by our tests, and can be under half the real one."], "on_the_method": {"known_error": "This sort of defect wasn't checked systematically, but donors' levels deeper than 0.1 eV were 0.3 eV from measured ones on average, and anion vacancies' 0.5 eV."}}, "run_times": {"this_property": ["Our DFT code, r²SCAN single point (20 atoms, 3×3×3 k-mesh): 17 s on 4 vCPUs (Intel Xeon).", "Our DFT code, HSE06 single point with band energies (20 atoms, 32 k-points, bands at 2 k-points): 4.5 min on 16 vCPUs (Intel Xeon).", "Our DFT code, r²SCAN single point with band energies (20 atoms, 54 k-points, bands at 4 k-points): 25 s on 4 vCPUs (Intel Xeon).", "Our DFT code, r²SCAN DFPT Γ-point phonons, permittivity and Born charges with their ground state (20 atoms, 48 k-points, further k-points of its own for the field's response): 1.7 min on 16 vCPUs (AMD EPYC).", "pydefect, finite-size charge corrections, 12 runs: 2 to 3 s each on 4 vCPUs (AMD EPYC), summing to 29 s.", "Its runs, timed or not, include those on the perfect crystal, and the semilocal search for the defect's structures."]}}